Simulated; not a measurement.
{"formula": "NbRh5Ga4", "space_group": "P4/mmm", "property": "plasma frequency and Fermi velocity", "method": {"name": "r²SCAN", "program": "The DFT code and BoltzTraP2 26.3.1", "known_error": "In our tests on 28 metals, its plasma frequencies missed the measured ones by 13% in the median and were mostly too high, most of all in the magnets Fe and FeSn, at 1.7 and 2.6 times the measured."}, "notes": ["BoltzTraP2 interpolated the bands from 366 irreducible k-points. The sums over the Fermi surface are at 300 K, without spin–orbit coupling. The plasma frequency is Drude's, unscreened. All electrons are taken to have one mean free path λ, which isn't calculated. Correlations that make electrons heavier are left out."], "values": {"plasma_frequency_eV": 4.45, "rms_fermi_velocity_1e5_m_per_s": 5.68, "resistivity_times_mean_free_path_1e-16_ohm_m2": 16.3, "lowest_plasma_frequency_eV": 3.96, "highest_plasma_frequency_eV": 4.67, "resistivity_times_mean_free_path_along_best_axis_1e-16_ohm_m2": 14.8, "resistivity_times_mean_free_path_along_worst_axis_1e-16_ohm_m2": 20.4}, "structure": {"cell": {"a": 2.942, "c": 16.095}, "sites": [["Nb", "1a", 0, 0, 0], ["Rh", "1d", 0.5, 0.5, 0.5], ["Rh", "2h", 0.5, 0.5, 0.1188], ["Rh", "2h", 0.5, 0.5, 0.311], ["Ga", "2g", 0, 0, 0.2112], ["Ga", "2g", 0, 0, 0.4042]], "relaxed_in": "r²SCAN", "starting_structure": "a calculated one from the Open Quantum Materials Database"}, "ground_state": {"method": "r²SCAN", "program": "dft", "energy_above_hull_meV_per_atom": 9, "magnetic_order": "none"}, "notes_on_the_results": {"notes": ["The plasma frequency is 4.67 eV in the ab plane and 3.96 along c, with a root mean square of 4.45. On their own k-mesh, these sums have 0.33 states per eV and atom at the Fermi level.", "The resistivity times λ is 14.8 × 10⁻¹⁶ Ω m² in the ab plane and 20.4 along c, with a harmonic mean of 16.3."]}, "run_times": {"this_property": ["r²SCAN single point with band energies (10 atoms, 507 k-points, bands at 63 k-points): 18 s on 4 vCPUs (AMD EPYC).", "r²SCAN single point with band energies, 4 runs (10 atoms, 507 k-points): from 10 s (bands at 156 k-points) to 15 s (bands at 320 k-points) on 16 vCPUs (AMD EPYC), summing to 51 s.", "BoltzTraP2, band interpolation and Boltzmann transport, 3 runs (10 atoms): from 8 s (12 bands, 156 irreducible k-points) to 15 s (12 bands, 366 irreducible k-points) on 4 vCPUs (AMD EPYC), summing to 37 s.", "Together these used 17 vCPU-minutes."]}}